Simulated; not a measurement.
{"formula": "C4H11B10ClNO3Re", "space_group": "P1", "property": "electric field gradients and quadrupole couplings", "method": {"name": "r²SCAN+rVV10", "program": "dft", "known_error": "In our tests on 74 crystals, 83 quadrupole couplings of various elements lay typically 10% from the measured ones, and within 25% four times in five, though small ones can be far off."}, "notes": ["The gradients are for atoms at rest. Vzz is the tensor's principal value of largest size. A coupling is the size of eQVzz/h, for the isotope's tabulated quadrupole moment Q (Stone, IAEA, INDC(NDS)-0833, 2021). A site's number counts its element's sites in the structure's order. The gradients are calculated with harder PAW data than usual, which can change the gradients at elements other than Re by about a tenth.", "Spin–orbit coupling is left out, which can move the gradients at and beside Re. In our tests it moved some heavy elements' by next to nothing, and Bi's in Bi₂Se₃ by over half.", "Our tests had no ²H, and no ¹⁴N in a molecule. Where water or a CH₃, NH₃ or NH₄ group turns, a measured coupling is an average, and can be far smaller.", "The remaining notes are on the crystal's structure and ground state.", "In a crystal of molecules, the gap in r²SCAN+rVV10 was typically 35 to 45% narrower than by G₀W₀ in our tests."], "caution": "Some of these results are doubtful; see the notes after them.", "structure": {"cell": {"a": 7.066, "b": 7.111, "c": 14.266, "alpha": 86.63, "beta": 86.98, "gamma": 67.46}, "sites": [["N", "1a", 0.0014, -0.0057, 0.0026], ["N", "1a", 0.4132, 0.7526, 0.5365], ["H", "1a", 0.0035, 0.6738, 0.7171], ["H", "1a", 0.0386, 0.9885, 0.6525], ["H", "1a", 0.151, 0.8545, 0.8436], ["H", "1a", 0.1344, 0.0816, 0.2658], ["H", "1a", 0.1957, 0.3467, 0.5977], ["H", "1a", 0.266, 0.5034, 0.9117], ["H", "1a", 0.2608, 0.6948, 0.3224], ["H", "1a", 0.3184, 0.8146, 0.1387], ["H", "1a", 0.3717, 0.2724, 0.3064], ["H", "1a", 0.456, 0.9432, 0.7119], ["H", "1a", 0.4536, 0.3553, 0.7477], ["H", "1a", 0.5656, 0.4197, 0.2255], ["H", "1a", 0.5636, 0.1028, 0.1472], ["H", "1a", 0.6105, 0.4704, 0.4212], ["H", "1a", 0.6208, 0.5417, 0.8157], ["H", "1a", 0.7582, 0.1206, 0.3495], ["H", "1a", 0.764, 0.6864, 0.1044], ["H", "1a", 0.7673, 0.1398, 0.7926], ["H", "1a", 0.7635, 0.4166, 0.6474], ["H", "1a", 0.8673, 0.6746, 0.8952], ["H", "1a", 0.9846, 0.8272, 0.2334], ["H", "1a", 0.9659, 0.4205, 0.2835], ["Re", "1a", 0.4371, 0.9153, 0.4382], ["Re", "1a", 0.9769, 0.2365, 0.9467], ["B", "1a", 0.0331, 0.5094, 0.7516], ["B", "1a", 0.0641, 0.1021, 0.7033], ["B", "1a", 0.1298, 0.0253, 0.8224], ["B", "1a", 0.1554, 0.3009, 0.6752], ["B", "1a", 0.179, 0.4223, 0.8703], ["B", "1a", 0.2965, 0.145, 0.8579], ["B", "1a", 0.3066, 0.0764, 0.7409], ["B", "1a", 0.3082, 0.3128, 0.7646], ["B", "1a", 0.3104, 0.9929, 0.2814], ["B", "1a", 0.4353, 0.8025, 0.1974], ["B", "1a", 0.5706, 0.984, 0.2102], ["B", "1a", 0.584, 0.5688, 0.2485], ["B", "1a", 0.6109, 0.6062, 0.3688], ["B", "1a", 0.676, 0.0108, 0.3304], ["B", "1a", 0.6988, 0.7197, 0.1827], ["B", "1a", 0.7789, 0.7428, 0.3747], ["B", "1a", 0.8006, 0.4481, 0.8148], ["B", "1a", 0.8166, 0.5724, 0.2845], ["B", "1a", 0.8286, 0.8096, 0.258], ["B", "1a", 0.898, 0.3548, 0.7011], ["C", "1a", 0.0949, 0.3124, 0.0524], ["C", "1a", 0.1485, 0.1056, 0.4591], ["C", "1a", 0.3913, 0.7385, 0.3093], ["C", "1a", 0.4449, 0.1076, 0.3096], ["C", "1a", 0.5427, 0.0664, 0.5174], ["C", "1a", 0.6955, 0.3805, 0.9999], ["C", "1a", 0.8916, 0.1939, 0.7913], ["C", "1a", 0.9429, 0.5255, 0.8663], ["O", "1a", 0.0214, 0.8345, 0.033], ["O", "1a", 0.1717, 0.3567, 0.1106], ["O", "1a", 0.3945, 0.646, 0.5967], ["O", "1a", 0.5331, 0.4636, 0.0283], ["O", "1a", 0.6177, 0.147, 0.5604], ["O", "1a", 0.981, 0.2088, 0.469], ["Cl", "1a", 0.5214, 0.0085, 0.9289], ["Cl", "1a", 0.9803, 0.6786, 0.4605]], "relaxed_in": "r²SCAN+rVV10", "starting_structure": "a measured one from the Crystallography Open Database"}, "values": {"sites": {"N1": {"Vzz_1e21_V_per_m2": 3.5, "asymmetry": 0.58, "isotope": "14N", "quadrupole_coupling_size_MHz": 1.73, "highest_NQR_line_MHz": 1.55}, "N2": {"Vzz_1e21_V_per_m2": 3.35, "asymmetry": 0.75, "isotope": "14N", "quadrupole_coupling_size_MHz": 1.66, "highest_NQR_line_MHz": 1.55}, "H1": {"Vzz_1e21_V_per_m2": 1.94, "asymmetry": 0.01, "isotope": "2H", "quadrupole_coupling_size_MHz": 0.134, "highest_NQR_line_MHz": 0.101}, "H2": {"Vzz_1e21_V_per_m2": 1.96, "asymmetry": 0.04, "isotope": "2H", "quadrupole_coupling_size_MHz": 0.135, "highest_NQR_line_MHz": 0.103}, "H3": {"Vzz_1e21_V_per_m2": 1.92, "asymmetry": 0.01, "isotope": "2H", "quadrupole_coupling_size_MHz": 0.133, "highest_NQR_line_MHz": 0.1}, "H4": {"Vzz_1e21_V_per_m2": 1.91, "asymmetry": 0.01, "isotope": "2H", "quadrupole_coupling_size_MHz": 0.132, "highest_NQR_line_MHz": 0.1}, "H5": {"Vzz_1e21_V_per_m2": 1.97, "asymmetry": 0.04, "isotope": "2H", "quadrupole_coupling_size_MHz": 0.136, "highest_NQR_line_MHz": 0.104}, "H6": {"Vzz_1e21_V_per_m2": 1.93, "asymmetry": 0.02, "isotope": "2H", "quadrupole_coupling_size_MHz": 0.133, "highest_NQR_line_MHz": 0.101}, "H7": {"Vzz_1e21_V_per_m2": 2.69, "asymmetry": 0.02, "isotope": "2H", "quadrupole_coupling_size_MHz": 0.186, "highest_NQR_line_MHz": 0.14}, "H8": {"Vzz_1e21_V_per_m2": 2.01, "asymmetry": 0.03, "isotope": "2H", "quadrupole_coupling_size_MHz": 0.139, "highest_NQR_line_MHz": 0.105}, "H9": {"Vzz_1e21_V_per_m2": 2.79, "asymmetry": 0.04, "isotope": "2H", "quadrupole_coupling_size_MHz": 0.193, "highest_NQR_line_MHz": 0.146}, "H10": {"Vzz_1e21_V_per_m2": 1.95, "asymmetry": 0.02, "isotope": "2H", "quadrupole_coupling_size_MHz": 0.135, "highest_NQR_line_MHz": 0.102}, "H11": {"Vzz_1e21_V_per_m2": 1.97, "asymmetry": 0.02, "isotope": "2H", "quadrupole_coupling_size_MHz": 0.136, "highest_NQR_line_MHz": 0.103}, "H12": {"Vzz_1e21_V_per_m2": 1.99, "asymmetry": 0.05, "isotope": "2H", "quadrupole_coupling_size_MHz": 0.137, "highest_NQR_line_MHz": 0.105}, "H13": {"Vzz_1e21_V_per_m2": 1.96, "asymmetry": 0.01, "isotope": "2H", "quadrupole_coupling_size_MHz": 0.135, "highest_NQR_line_MHz": 0.102}, "H14": {"Vzz_1e21_V_per_m2": 1.94, "asymmetry": 0.01, "isotope": "2H", "quadrupole_coupling_size_MHz": 0.134, "highest_NQR_line_MHz": 0.101}, "H15": {"Vzz_1e21_V_per_m2": 1.91, "asymmetry": 0.01, "isotope": "2H", "quadrupole_coupling_size_MHz": 0.132, "highest_NQR_line_MHz": 0.099}, "H16": {"Vzz_1e21_V_per_m2": 1.91, "asymmetry": 0.03, "isotope": "2H", "quadrupole_coupling_size_MHz": 0.132, "highest_NQR_line_MHz": 0.1}, "H17": {"Vzz_1e21_V_per_m2": 1.98, "asymmetry": 0.04, "isotope": "2H", "quadrupole_coupling_size_MHz": 0.137, "highest_NQR_line_MHz": 0.104}, "H18": {"Vzz_1e21_V_per_m2": 2.7, "asymmetry": 0.02, "isotope": "2H", "quadrupole_coupling_size_MHz": 0.186, "highest_NQR_line_MHz": 0.141}, "H19": {"Vzz_1e21_V_per_m2": 2.0, "asymmetry": 0.03, "isotope": "2H", "quadrupole_coupling_size_MHz": 0.138, "highest_NQR_line_MHz": 0.105}, "H20": {"Vzz_1e21_V_per_m2": 2.77, "asymmetry": 0.04, "isotope": "2H", "quadrupole_coupling_size_MHz": 0.192, "highest_NQR_line_MHz": 0.146}, "H21": {"Vzz_1e21_V_per_m2": 1.96, "asymmetry": 0.02, "isotope": "2H", "quadrupole_coupling_size_MHz": 0.136, "highest_NQR_line_MHz": 0.102}, "H22": {"Vzz_1e21_V_per_m2": 1.99, "asymmetry": 0.02, "isotope": "2H", "quadrupole_coupling_size_MHz": 0.138, "highest_NQR_line_MHz": 0.104}, "Re1": {"Vzz_1e21_V_per_m2": -13.8, "asymmetry": 0.8, "Vzz_axis": "towards a neighbouring C", "isotope": "187Re", "quadrupole_coupling_size_MHz": 648, "highest_NQR_line_MHz": 177}, "Re2": {"Vzz_1e21_V_per_m2": -13.5, "asymmetry": 0.94, "Vzz_axis": "towards a neighbouring C", "isotope": "187Re", "quadrupole_coupling_size_MHz": 634, "highest_NQR_line_MHz": 169}, "B1": {"Vzz_1e21_V_per_m2": -1.91, "asymmetry": 0.2, "isotope": "11B", "quadrupole_coupling_size_MHz": 1.87, "highest_NQR_line_MHz": 0.941}, "B2": {"Vzz_1e21_V_per_m2": -1.58, "asymmetry": 0.7, "isotope": "11B", "quadrupole_coupling_size_MHz": 1.55, "highest_NQR_line_MHz": 0.836}, "B3": {"Vzz_1e21_V_per_m2": -1.72, "asymmetry": 0.21, "isotope": "11B", "quadrupole_coupling_size_MHz": 1.69, "highest_NQR_line_MHz": 0.85}, "B4": {"Vzz_1e21_V_per_m2": -1.39, "asymmetry": 0.99, "isotope": "11B", "quadrupole_coupling_size_MHz": 1.37, "highest_NQR_line_MHz": 0.787}, "B5": {"Vzz_1e21_V_per_m2": 2.51, "asymmetry": 0.4, "isotope": "11B", "quadrupole_coupling_size_MHz": 2.47, "highest_NQR_line_MHz": 1.27}, "B6": {"Vzz_1e21_V_per_m2": 0.81, "asymmetry": 0.37, "isotope": "11B", "quadrupole_coupling_size_MHz": 0.799, "highest_NQR_line_MHz": 0.408}, "B7": {"Vzz_1e21_V_per_m2": -1.2, "asymmetry": 0.66, "isotope": "11B", "quadrupole_coupling_size_MHz": 1.18, "highest_NQR_line_MHz": 0.629}, "B8": {"Vzz_1e21_V_per_m2": -1.36, "asymmetry": 0.17, "isotope": "11B", "quadrupole_coupling_size_MHz": 1.34, "highest_NQR_line_MHz": 0.671}, "B9": {"Vzz_1e21_V_per_m2": 2.25, "asymmetry": 0.8, "isotope": "11B", "quadrupole_coupling_size_MHz": 2.2, "highest_NQR_line_MHz": 1.21}, "B10": {"Vzz_1e21_V_per_m2": -1.67, "asymmetry": 0.31, "isotope": "11B", "quadrupole_coupling_size_MHz": 1.64, "highest_NQR_line_MHz": 0.831}, "B11": {"Vzz_1e21_V_per_m2": -1.86, "asymmetry": 0.15, "isotope": "11B", "quadrupole_coupling_size_MHz": 1.82, "highest_NQR_line_MHz": 0.915}, "B12": {"Vzz_1e21_V_per_m2": -1.59, "asymmetry": 0.66, "isotope": "11B", "quadrupole_coupling_size_MHz": 1.56, "highest_NQR_line_MHz": 0.834}, "B13": {"Vzz_1e21_V_per_m2": -1.72, "asymmetry": 0.16, "isotope": "11B", "quadrupole_coupling_size_MHz": 1.69, "highest_NQR_line_MHz": 0.848}, "B14": {"Vzz_1e21_V_per_m2": 2.5, "asymmetry": 0.41, "isotope": "11B", "quadrupole_coupling_size_MHz": 2.45, "highest_NQR_line_MHz": 1.26}, "B15": {"Vzz_1e21_V_per_m2": 1.35, "asymmetry": 0.98, "isotope": "11B", "quadrupole_coupling_size_MHz": 1.33, "highest_NQR_line_MHz": 0.763}, "B16": {"Vzz_1e21_V_per_m2": 0.74, "asymmetry": 0.41, "isotope": "11B", "quadrupole_coupling_size_MHz": 0.723, "highest_NQR_line_MHz": 0.372}, "B17": {"Vzz_1e21_V_per_m2": 2.24, "asymmetry": 0.83, "isotope": "11B", "quadrupole_coupling_size_MHz": 2.19, "highest_NQR_line_MHz": 1.22}, "B18": {"Vzz_1e21_V_per_m2": -1.26, "asymmetry": 0.62, "isotope": "11B", "quadrupole_coupling_size_MHz": 1.24, "highest_NQR_line_MHz": 0.656}, "B19": {"Vzz_1e21_V_per_m2": -1.27, "asymmetry": 0.15, "isotope": "11B", "quadrupole_coupling_size_MHz": 1.25, "highest_NQR_line_MHz": 0.627}, "B20": {"Vzz_1e21_V_per_m2": -1.73, "asymmetry": 0.33, "isotope": "11B", "quadrupole_coupling_size_MHz": 1.7, "highest_NQR_line_MHz": 0.865}, "C1": {"Vzz_1e21_V_per_m2": -7.69, "asymmetry": 0.09}, "C2": {"Vzz_1e21_V_per_m2": -7.86, "asymmetry": 0.08}, "C3": {"Vzz_1e21_V_per_m2": -1.81, "asymmetry": 0.1}, "C4": {"Vzz_1e21_V_per_m2": 3.7, "asymmetry": 0.51}, "C5": {"Vzz_1e21_V_per_m2": -7.72, "asymmetry": 0.09}, "C6": {"Vzz_1e21_V_per_m2": -7.86, "asymmetry": 0.09}, "C7": {"Vzz_1e21_V_per_m2": -1.81, "asymmetry": 0.14}, "C8": {"Vzz_1e21_V_per_m2": 3.64, "asymmetry": 0.48}, "O1": {"Vzz_1e21_V_per_m2": 8.88, "asymmetry": 0.74, "isotope": "17O", "quadrupole_coupling_size_MHz": 5.5, "highest_NQR_line_MHz": 1.52}, "O2": {"Vzz_1e21_V_per_m2": 2.67, "asymmetry": 0.59, "isotope": "17O", "quadrupole_coupling_size_MHz": 1.65, "highest_NQR_line_MHz": 0.467}, "O3": {"Vzz_1e21_V_per_m2": 8.59, "asymmetry": 0.71, "isotope": "17O", "quadrupole_coupling_size_MHz": 5.32, "highest_NQR_line_MHz": 1.48}, "O4": {"Vzz_1e21_V_per_m2": 2.81, "asymmetry": 0.91, "isotope": "17O", "quadrupole_coupling_size_MHz": 1.74, "highest_NQR_line_MHz": 0.467}, "O5": {"Vzz_1e21_V_per_m2": 2.6, "asymmetry": 0.66, "isotope": "17O", "quadrupole_coupling_size_MHz": 1.61, "highest_NQR_line_MHz": 0.45}, "O6": {"Vzz_1e21_V_per_m2": -2.76, "asymmetry": 0.99, "isotope": "17O", "quadrupole_coupling_size_MHz": 1.71, "highest_NQR_line_MHz": 0.452}, "Cl1": {"Vzz_1e21_V_per_m2": 22.3, "asymmetry": 0.08, "isotope": "35Cl", "quadrupole_coupling_size_MHz": 44.1, "highest_NQR_line_MHz": 22.1}, "Cl2": {"Vzz_1e21_V_per_m2": 22.4, "asymmetry": 0.04, "isotope": "35Cl", "quadrupole_coupling_size_MHz": 44.2, "highest_NQR_line_MHz": 22.1}}}, "ground_state": {"method": "r²SCAN+rVV10", "program": "dft", "energy_above_hull_meV_per_atom": 498, "magnetic_order": "none"}, "notes_on_the_results": {"notes": ["By Löwdin's projections, Re1's d orbitals hold 5.69 electrons, and dxy + dx²−y² − (dxz + dyz)/2 − dz² is −0.17, with z along the axis of Vzz; Re2's d orbitals hold 5.69 electrons, and dxy + dx²−y² − (dxz + dyz)/2 − dz² is −0.15, with z along the axis of Vzz. These counts move charge from anions to cations, so they compare only between sites with like neighbours, and to about 0.03 electron. A positive imbalance makes Vzz more positive, but uneven p orbitals, which aren't counted, often outweigh it.", "Where the asymmetry is near 1, Vzz's sign and axis say little."]}, "run_times": {"this_property": ["r²SCAN+rVV10 single point with electric field gradients (62 atoms, 72 k-points, 800 eV cutoff): 3.0 min on 16 vCPUs (AMD EPYC).", "r²SCAN+rVV10 single point (62 atoms, 72 k-points): 3.1 min on 16 vCPUs (Intel Xeon).", "Together these used 98 vCPU-minutes."]}}